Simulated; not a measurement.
{"material": "amorphous SiO₂/largely crystalline HfO₂ with an oxide layer of 50% Gd and 50% Y", "family": "dipole layers between amorphous silica and largely crystalline hafnia", "design": {"dopant": "Y", "codopant": "Gd", "share": 50}, "added_cations_1e14_per_cm2": {"Gd": 3.63, "Y": 3.63}, "method": "Learned potentials made this structure. NEP89 quenched the two films, and PET-MAD relaxed them, and then, with every mass set to 25 u, melted the middle of the stack at 5000 K, held it at 3200 K for 4.5 ps, cooled it to 1400 K in 9 ps and then to 100 K, and relaxed it. r²SCAN in VASP at 420 eV (PAW, Γ point, dipole correction) then relaxed it for up to 12 steps, towards 0.12 eV/Å. Atoms tagged 0 stayed where the potentials put them, and those tagged 2 moved as one body. A threshold shift is the vacuum step of a blank, which is the same stack with a layer of HfO₂, less this stack's. The learned potential is poor for open 4f shells, so it melted Y in place of Gd, and only the DFT relaxation tells the two apart. There Gd is trivalent, with its 4f electrons held in the core, so their levels are left out of the gap. Our DFT code has no PAW file of Eu, Gd or Yb with 4f in the core, so VASP calculated these cells. The undoped ones are our DFT code's.", "check_against_measurements": "This method missed its check: for six elements, differences between mean shifts were 0.32 V off, where 0.25 was allowed and predicting no change gives 0.44. That supports a large change's direction, and not its size. The other quantities are unchecked. Measured with Gd alone, in other stacks: about −0.35 V from a cap of unknown dose, though +0.11 V without the gate's silicon overlayer (Caraveo-Frescas et al., Applied Physics Letters, 2012). Measured with Y alone, in other stacks: −0.14 V for 0.1 nm of its oxide, and −0.22 V for 0.7 nm (Zheng et al., IEEE Transactions on Electron Devices, 2022).", "limits": "There is no silicon channel, gate metal or fixed charge, and the layer was put at the interface by hand. The potentials have no explicit long-range electrostatics. PET-MAD's energies favour large dipoles more than r²SCAN's do, so it probably exaggerates differences between layers. The slab's free faces can set its gap. The melt's height is fixed by an assumed volume for each oxide, which the added thickness mostly repeats.", "note": "This is one small glass. Its step scatters from glass to glass by 0.6 to 1.2 V, depending on the layer, so only the mean of many is a prediction. A state's shares are of its weight inside VASP's PAW spheres, and another division would give other shares.", "zero_of_the_shifts": "The blank only adds HfO₂ to HfO₂, which should shift nothing, yet its vacuum step lies 0.26 ± 0.05 V from that of the stack with no layer, for an unknown cause. So the zero of these shifts is unsure by about that much, and those from the blank were mostly more negative than the measured ones.", "threshold_shift_of_all_cells_V": {"mean": -0.5, "standard_error": 0.072, "cells": 128, "mean_from_the_stack_with_no_layer": -0.236}, "r2SCAN": {"vacuum_step_hafnia_less_silica_eV": -1.839, "slab_gap_eV": 3.549, "highest_filled_state_shares": {"Si": 0.0, "O": 0.91, "Hf": 0.01, "Y": 0.07, "Gd": 0.01}, "lowest_empty_state_shares": {"Si": 0.0, "O": 0.14, "Hf": 0.85, "Y": 0.0, "Gd": 0.01}, "threshold_shift_V": 0.36, "largest_force_left_eV_per_angstrom": 0.096, "dopants": {"Gd": {"effective_coordination_number": 5.17, "oxygen_bond_angstrom": 2.247, "share_of_its_oxygens_on_Si": 0.4, "share_of_its_oxygens_on_Hf": 0.55}, "Y": {"effective_coordination_number": 5.51, "oxygen_bond_angstrom": 2.261, "share_of_its_oxygens_on_Si": 0.37, "share_of_its_oxygens_on_Hf": 0.58}}, "Si_O_Si_bridges": 42, "oxygens_on_one_Si": 12, "O_O_bonds": 0}, "structure_from_the_learned_potentials": {"cell_angstrom": [10.5, 10.5, 29.0], "elements": "Si O Si O O O O O O Si O O Si O O O Si O O O Si O O O Si O O O O O Si O Si Si Si Si Si Si O O O O O Si Si O O O Si O O Si O Si Si O O Si O Si O O O O Si O O O O O Si O O Hf O O O O O O O O Hf Hf O Hf O O Hf O O O O O O O O O Hf Hf Hf Hf Hf Hf Hf O Hf O O O O O Hf Hf Hf Hf O O O Hf O O O Hf O O O Hf O O O O O Hf Hf O O O O Hf O Hf O O Y Y O O O Y O O O Gd O Gd O Gd Gd Y O O O O", "tags": "00101001100001000111111100000101000011100011011011010110011001000110111021122122111211212121211222121211122111121121221122221122221212211212122111111111111111111111", "positions_angstrom": [[4.132, 8.754, 5.813], [2.688, 8.373, 5.112], [9.242, 1.403, 13.055], [7.721, 10.191, 6.175], [9.078, 1.399, 14.676], [3.812, 10.216, 6.421], [1.936, 1.716, 5.932], [5.446, 0.999, 9.227], [4.494, 8.953, 11.872], [5.612, 3.394, 6.525], [0.353, 2.418, 8.022], [10.269, 0.332, 6.528], [8.254, 7.881, 8.349], [9.162, 2.985, 10.156], [8.756, 3.938, 7.784], [3.432, 5.638, 8.232], [9.342, 2.672, 8.615], [4.116, 2.646, 10.275], [1.826, 6.191, 12.726], [6.606, 3.148, 10.633], [4.953, 9.917, 13.101], [8.699, 8.937, 14.732], [8.295, 2.639, 12.525], [1.614, 6.066, 9.905], [0.407, 1.832, 6.483], [3.043, 1.366, 8.201], [9.001, 9.326, 8.332], [4.945, 4.82, 6.102], [0.233, 7.231, 5.433], [0.242, 3.789, 14.088], [9.237, 6.753, 5.871], [3.269, 8.025, 9.739], [8.638, 3.799, 6.157], [2.546, 6.866, 8.856], [3.883, 5.871, 6.677], [1.753, 7.31, 5.959], [1.023, 5.8, 11.4], [6.56, 4.675, 14.417], [3.061, 0.062, 10.432], [9.83, 2.774, 5.656], [2.514, 5.866, 5.781], [5.71, 3.415, 8.129], [10.344, 8.166, 19.488], [0.993, 3.19, 12.783], [7.04, 8.724, 5.955], [8.777, 10.418, 12.529], [1.831, 8.893, 11.964], [8.46, 1.379, 8.137], [5.626, 2.608, 9.503], [0.275, 1.723, 12.556], [4.424, 7.41, 6.701], [8.594, 6.74, 11.258], [5.634, 8.903, 5.151], [8.009, 9.169, 13.27], [8.083, 3.572, 11.225], [9.16, 6.843, 7.494], [8.917, 5.226, 5.444], [3.82, 1.121, 9.577], [8.036, 7.348, 9.85], [3.354, 1.25, 6.633], [6.888, 8.104, 7.477], [10.18, 6.726, 11.365], [7.098, 3.296, 5.86], [4.581, 2.198, 6.121], [8.854, 0.055, 7.287], [2.568, 3.274, 13.198], [5.768, 3.335, 14.986], [1.863, 7.658, 7.578], [8.167, 5.17, 11.348], [6.465, 9.488, 13.507], [3.099, 9.023, 11.033], [8.114, 7.74, 5.209], [9.162, 1.463, 23.834], [9.329, 9.913, 19.773], [10.331, 5.218, 19.426], [6.353, 1.461, 23.884], [9.163, 4.966, 23.832], [8.439, 2.757, 17.962], [1.423, 3.212, 22.073], [3.918, 8.462, 23.835], [7.935, 4.925, 20.226], [0.616, 2.871, 19.273], [4.523, 6.754, 16.167], [10.457, 10.21, 23.461], [0.31, 0.047, 18.64], [4.186, 10.28, 19.775], [3.913, 1.468, 23.83], [8.174, 7.091, 17.812], [7.79, 1.463, 22.361], [2.751, 8.587, 20.173], [3.954, 6.711, 21.876], [6.15, 6.092, 15.143], [9.169, 8.464, 23.835], [0.524, 1.698, 16.566], [3.638, 4.888, 16.177], [3.91, 4.966, 23.836], [6.352, 4.961, 23.886], [3.948, 3.219, 21.875], [1.556, 4.724, 18.485], [5.207, 6.712, 23.461], [8.977, 6.681, 19.658], [2.542, 4.964, 22.359], [9.237, 3.374, 19.711], [3.846, 6.907, 19.676], [6.537, 8.347, 18.225], [6.673, 3.213, 22.072], [10.46, 6.712, 23.457], [3.781, 1.39, 16.008], [8.138, 10.128, 18.086], [8.312, 1.427, 20.18], [2.856, 1.417, 20.213], [9.199, 3.211, 21.878], [4.474, 3.112, 16.469], [4.322, 9.966, 16.353], [7.79, 4.963, 22.361], [6.944, 1.377, 18.586], [9.202, 10.211, 21.877], [1.104, 4.963, 23.882], [5.936, 8.467, 16.334], [1.646, 1.526, 18.149], [1.103, 1.462, 23.888], [6.359, 8.464, 23.887], [6.676, 10.212, 22.069], [5.203, 3.213, 23.459], [6.097, 4.606, 12.895], [5.263, 6.55, 18.233], [6.678, 6.714, 22.075], [5.21, 10.211, 23.459], [1.426, 10.213, 22.073], [3.953, 10.209, 21.878], [3.55, 8.327, 17.128], [9.203, 6.714, 21.875], [7.88, 8.432, 20.19], [2.546, 8.464, 22.361], [2.539, 1.463, 22.362], [5.596, 1.292, 20.096], [2.94, 3.17, 18.054], [1.429, 6.714, 22.067], [3.066, 4.98, 20.181], [10.453, 3.211, 23.461], [2.277, 6.568, 18.385], [7.795, 8.463, 22.362], [1.11, 8.461, 23.884], [5.252, 8.519, 19.811], [1.558, 8.637, 18.028], [8.571, 6.828, 15.475], [2.99, 10.48, 18.084], [0.671, 4.603, 16.754], [3.08, 7.032, 14.878], [1.553, 8.238, 13.989], [4.968, 0.968, 12.717], [0.92, 9.254, 16.015], [5.714, 2.899, 18.004], [9.717, 10.43, 16.223], [8.092, 7.714, 12.481], [4.322, 3.106, 19.792], [0.101, 6.737, 14.933], [9.612, 3.287, 15.858], [4.652, 3.004, 12.616], [1.767, 5.239, 14.817], [3.996, 9.612, 14.401], [8.126, 4.667, 14.909], [0.722, 4.179, 11.502], [5.6, 10.387, 17.99]]}, "structure_after_r2SCAN": {"cell_angstrom": [10.5, 10.5, 29.0], "elements": "Si O Si O O O O O O Si O O Si O O O Si O O O Si O O O Si O O O O O Si O Si Si Si Si Si Si O O O O O Si Si O O O Si O O Si O Si Si O O Si O Si O O O O Si O O O O O Si O O Hf O O O O O O O O Hf Hf O Hf O O Hf O O O O O O O O O Hf Hf Hf Hf Hf Hf Hf O Hf O O O O O Hf Hf Hf Hf O O O Hf O O O Hf O O O Hf O O O O O Hf Hf O O O O Hf O Hf O O Y Y O O O Y O O O Gd O Gd O Gd Gd Y O O O O", "tags": "00101001100001000111111100000101000011100011011011010110011001000110111021122122111211212121211222121211122111121121221122221122221212211212122111111111111111111111", "positions_angstrom": [[4.132, 8.754, 5.813], [2.688, 8.373, 5.112], [9.25, 1.343, 12.999], [7.721, 10.191, 6.175], [9.153, 1.321, 14.624], [3.812, 10.216, 6.421], [1.936, 1.716, 5.932], [5.452, 0.968, 9.198], [4.52, 8.904, 11.861], [5.612, 3.394, 6.525], [0.353, 2.418, 8.022], [10.269, 0.332, 6.528], [8.254, 7.881, 8.349], [9.155, 2.955, 10.159], [8.756, 3.938, 7.784], [3.432, 5.638, 8.232], [9.342, 2.672, 8.615], [4.12, 2.614, 10.25], [1.873, 6.134, 12.689], [6.6, 3.098, 10.629], [4.968, 9.854, 13.101], [8.74, 8.885, 14.692], [8.282, 2.582, 12.516], [1.59, 6.077, 9.885], [0.407, 1.832, 6.483], [3.043, 1.366, 8.201], [9.001, 9.326, 8.332], [4.945, 4.82, 6.102], [0.233, 7.231, 5.433], [0.252, 3.727, 14.021], [9.237, 6.753, 5.871], [3.296, 7.998, 9.738], [8.638, 3.799, 6.157], [2.546, 6.866, 8.856], [3.883, 5.871, 6.677], [1.753, 7.31, 5.959], [1.033, 5.764, 11.376], [6.59, 4.615, 14.385], [3.088, 0.023, 10.423], [9.83, 2.774, 5.656], [2.514, 5.866, 5.781], [5.71, 3.415, 8.129], [10.356, 8.061, 19.42], [0.996, 3.13, 12.712], [7.04, 8.724, 5.955], [8.764, 10.362, 12.477], [1.854, 8.857, 11.96], [8.46, 1.379, 8.137], [5.634, 2.577, 9.479], [0.266, 1.673, 12.455], [4.424, 7.41, 6.701], [8.597, 6.697, 11.246], [5.634, 8.903, 5.151], [8.019, 9.116, 13.246], [8.071, 3.535, 11.224], [9.16, 6.843, 7.494], [8.917, 5.226, 5.444], [3.826, 1.089, 9.561], [8.056, 7.337, 9.85], [3.354, 1.25, 6.633], [6.888, 8.104, 7.477], [10.18, 6.672, 11.399], [7.098, 3.296, 5.86], [4.581, 2.198, 6.121], [8.854, 0.055, 7.287], [2.567, 3.191, 13.145], [5.818, 3.264, 14.95], [1.863, 7.658, 7.578], [8.162, 5.132, 11.322], [6.482, 9.44, 13.516], [3.122, 8.99, 11.027], [8.114, 7.74, 5.209], [9.22, 1.359, 23.771], [9.359, 9.803, 19.727], [10.325, 5.114, 19.286], [6.412, 1.357, 23.821], [9.221, 4.861, 23.768], [8.494, 2.622, 17.934], [1.482, 3.108, 22.009], [3.977, 8.358, 23.772], [7.981, 4.819, 20.182], [0.665, 2.794, 19.246], [4.545, 6.637, 16.149], [10.516, 10.106, 23.397], [0.353, -0.038, 18.638], [4.231, 10.18, 19.723], [3.972, 1.364, 23.767], [8.196, 6.995, 17.769], [7.849, 1.359, 22.298], [2.793, 8.498, 20.132], [4.013, 6.607, 21.812], [6.169, 6.012, 15.137], [9.227, 8.36, 23.771], [0.598, 1.61, 16.553], [3.684, 4.781, 16.13], [3.969, 4.862, 23.772], [6.41, 4.857, 23.822], [4.006, 3.115, 21.812], [1.592, 4.618, 18.433], [5.266, 6.608, 23.398], [9.005, 6.575, 19.598], [2.6, 4.859, 22.296], [9.283, 3.271, 19.658], [3.869, 6.819, 19.615], [6.56, 8.233, 18.185], [6.732, 3.108, 22.008], [10.518, 6.608, 23.393], [3.86, 1.269, 15.972], [8.168, 10.013, 18.059], [8.35, 1.318, 20.139], [2.916, 1.319, 20.16], [9.258, 3.107, 21.814], [4.514, 2.996, 16.409], [4.344, 9.846, 16.343], [7.848, 4.859, 22.297], [6.986, 1.251, 18.548], [9.26, 10.107, 21.814], [1.162, 4.859, 23.819], [5.953, 8.364, 16.31], [1.694, 1.428, 18.142], [1.161, 1.357, 23.825], [6.418, 8.36, 23.823], [6.735, 10.107, 22.006], [5.261, 3.109, 23.395], [6.128, 4.583, 12.863], [5.297, 6.427, 18.21], [6.736, 6.61, 22.011], [5.268, 10.107, 23.396], [1.485, 10.109, 22.009], [4.011, 10.105, 21.815], [3.612, 8.206, 17.168], [9.261, 6.61, 21.811], [7.915, 8.324, 20.146], [2.604, 8.36, 22.298], [2.598, 1.359, 22.298], [5.652, 1.174, 20.052], [2.986, 3.067, 17.995], [1.488, 6.61, 22.004], [3.084, 4.893, 20.141], [10.512, 3.107, 23.398], [2.293, 6.462, 18.361], [7.853, 8.359, 22.299], [1.168, 8.357, 23.821], [5.279, 8.419, 19.762], [1.593, 8.535, 18.006], [8.612, 6.767, 15.414], [3.027, 10.386, 18.039], [0.764, 4.501, 16.693], [3.102, 6.956, 14.894], [1.589, 8.159, 13.969], [4.966, 0.905, 12.723], [0.973, 9.155, 15.999], [5.775, 2.746, 17.907], [9.756, 10.352, 16.219], [8.083, 7.655, 12.478], [4.408, 3.039, 19.721], [0.132, 6.644, 14.897], [9.646, 3.222, 15.828], [4.669, 2.967, 12.554], [1.82, 5.146, 14.757], [4.016, 9.513, 14.393], [8.16, 4.621, 14.852], [0.744, 4.14, 11.446], [5.636, 10.272, 17.959]]}, "run_times": ["melt and quench of 2 cells with the learned potential PET-MAD, 64 runs (164 atoms): 1,919 to 4,267 s each on 4 vCPUs (AMD EPYC, Intel Xeon).", "r²SCAN relaxation in VASP, 128 runs (164 atoms): 941 to 3,904 s each on 16 vCPUs (AMD EPYC, Intel Xeon).", "HSE06 single point in VASP, 4 runs (164 atoms): 1,253 to 2,311 s each on 16 vCPUs (AMD EPYC, Intel Xeon)."]}